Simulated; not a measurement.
{"formula": "Mg5(BO3)3F", "space_group": "Pnma", "property": "relaxed structure and formation energy", "method": {"name": "r²SCAN", "program": "dft", "known_error": "On oxides and halides in our tests, it missed measured formation enthalpies by 0.07 eV per atom and volumes by 1% on average. Its competing phases and elements may have used any of our builds. Put on one zero, their energies agreed within 0.13 meV per atom in nine of ten, but about one magnetic run in fifty ended in another state."}, "notes": ["A learned potential took the relaxation's first steps, and DFT finished it. No distortion of lower symmetry was looked for, except any that an order of spins or orbitals brings, so the crystal may be unstable against one.", "The hull is built from a list of measured and predicted phases of these elements, in the same method. Most of those were relaxed by a learned potential and then loosely by DFT, which in a few left the potential's cell as it was.", "A label such as Mg1 counts that element's sites, in the structure's order.", "Our list of phases has no other structure of this formula, so none was compared.", "The gap in r²SCAN is typically 20 to 30% too narrow, by our tests."], "structure": {"cell": {"a": 10.046, "b": 14.822, "c": 4.528}, "sites": [["Mg", "4c", 0.0808, 0.25, 0.0027], ["Mg", "8d", 0.1312, 0.0571, 0.4996], ["Mg", "8d", 0.1515, 0.6487, 0.4891], ["B", "4c", 0.2223, 0.25, 0.4538], ["B", "8d", 0.0743, 0.576, 0.0354], ["O", "4c", 0.2537, 0.25, 0.7486], ["O", "8d", 0.0079, 0.1352, 0.8112], ["O", "8d", 0.0542, 0.5546, 0.7431], ["O", "8d", 0.1845, 0.5455, 0.194], ["O", "8d", 0.2007, 0.171, 0.2975], ["F", "4c", 0.4427, 0.25, 0.1849]], "relaxed_in": "r²SCAN", "before_relaxation": {"source": "a calculated one from the Materials Project", "space_group": "Pnma", "cell": {"a": 10.186, "b": 15.003, "c": 4.573}, "sites": [["Mg", "4c", 0.0801, 0.25, 0.0023], ["Mg", "8d", 0.1307, 0.0574, 0.5005], ["Mg", "8d", 0.1513, 0.6485, 0.4898], ["B", "4c", 0.2219, 0.25, 0.4546], ["B", "8d", 0.0751, 0.5763, 0.0345], ["O", "4c", 0.2526, 0.25, 0.7491], ["O", "8d", 0.0074, 0.1347, 0.8115], ["O", "8d", 0.0543, 0.5542, 0.7441], ["O", "8d", 0.1847, 0.5459, 0.1932], ["O", "8d", 0.2007, 0.1711, 0.2985], ["F", "4c", 0.4421, 0.25, 0.1848]]}}, "values": {"formation_energy_eV_per_atom": -2.975, "energy_above_hull_meV_per_atom": 0, "cohesive_energy_eV_per_atom": 5.95, "band_gap_eV": 6.17, "gap_is_direct": false, "least_direct_gap_eV": 6.47, "density_g_per_cm3": 3.12, "volume_Å3_per_atom": 9.36, "magnetic_order": "none", "dimensions_of_bonding": 3, "is_polar": false, "nearest_neighbours_Å": {"B–O": 1.37, "Mg–F": 1.98, "Mg–O": 2.04}, "neighbours": {"Mg1 and Mg3": "1 F at 1.98 Å and 5 O at 2.04 to 2.15 Å [MgFO₅ octahedron, angles 66 to 116°]", "Mg2": "6 O at 2.04 to 2.21 Å [MgO₆ octahedron, angles 81 to 106°]", "B1 and B2": "3 O at 1.37 to 1.39 Å", "O1, O2, O3, O4 and O5": "1 B at 1.37 to 1.39 Å and 3 Mg at 2.04 to 2.21 Å", "F": "3 Mg at 1.98 Å"}, "shortest_distances_of_other_pairs_Å": {"Mg–Mg": 3.0}, "lowest_mixture_of_other_formulas": [{"formula": "Mg3(BO3)2", "space_group": "Pnnm", "share_of_atoms": 0.815, "formation_energy_eV_per_atom": -2.884, "structure_is_from": "the Materials Project"}, {"formula": "Mg3(BO3)F3", "space_group": "P6_3/m", "share_of_atoms": 0.185, "formation_energy_eV_per_atom": -3.343, "structure_is_from": "the Materials Project"}], "energy_above_that_mixture_meV_per_atom": -6}, "measured": ["Measured: density 3.1 g/cm³ (calculated from X-ray cell, X-ray diffraction)."], "notes_on_the_results": {"notes": ["Through its 5 O and 1 F, Mg1 shares edges with 2 Mg and 1 B, and corners with 8 Mg (Mg–O/F–Mg 118 to 131°) and 3 B. Through its 6 O, Mg2 shares edges with 3 Mg, and corners with 6 Mg (Mg–O–Mg 111 to 124°) and 6 B. Through its 5 O and 1 F, Mg3 shares edges with 4 Mg and 1 B, and corners with 4 Mg (Mg–O/F–Mg 111 to 131°) and 3 B. Through its 3 O, each B shares an edge with 1 Mg, and corners with 7 Mg.", "The formation energy is relative to hcp Mg, α-rhombohedral B, O₂ molecules and F₂ molecules.", "The relaxed crystal is itself among the listed phases, one from the Materials Project, and the Materials Project or the COD lists a sample in its space group.", "No moments survive from a start with parallel spins.", "The band gap is indirect, from a point near k = (0, 0, 0.44) to Γ. The least direct gap lies at Γ. Here k is in the reciprocal axes of the conventional cell."]}, "run_times": {"relaxation_and_ground_state": ["The learned potential PET-MAD, first guess at the structure, which DFT may not use (72 atoms): 15 s on 4 vCPUs (AMD EPYC).", "r²SCAN single point, 2 runs (72 atoms): 20 s (16 k-points, spin-polarised) and 21 s (60 k-points) on 16 vCPUs (AMD EPYC).", "r²SCAN relaxation (72 atoms, 16 k-points, 4 steps): 20 s on 16 vCPUs (AMD EPYC).", "r²SCAN single point with band energies, 3 runs (72 atoms, 16 k-points): from 18 s (bands at 8 k-points) to 36 s (bands at 37 k-points) on 16 vCPUs (AMD EPYC), summing to 72 s.", "Together these used 36 vCPU-minutes."]}}